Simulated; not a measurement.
{"material": "amorphous SiO₂/largely crystalline HfO₂ with an oxide layer of 75% Zr and 25% Pb", "family": "dipole layers between amorphous silica and largely crystalline hafnia", "design": {"dopant": "Zr", "codopant": "Pb", "share": 25}, "added_cations_1e14_per_cm2": {"Pb": 1.81, "Zr": 5.44}, "method": "Learned potentials made this structure. NEP89 quenched the two films, and PET-MAD relaxed them, and then, with every mass set to 25 u, melted the middle of the stack at 5000 K, held it at 3200 K for 4.5 ps, cooled it to 1400 K in 9 ps and then to 100 K, and relaxed it. r²SCAN at 500 eV (PAW, Γ point, dipole correction) then relaxed it for up to 12 steps, towards 0.12 eV/Å. Atoms tagged 0 stayed where the potentials put them, and those tagged 2 moved as one body. The undoped stacks' and crystalline oxides' values were calculated beforehand in the DFT code, with the same PAW files. A threshold shift is the vacuum step of a blank, which is the same stack with a layer of HfO₂, less this stack's.", "check_against_measurements": "This method missed its check: for six elements, differences between mean shifts were 0.32 V off, where 0.25 was allowed and predicting no change gives 0.44. That supports a large change's direction, and not its size. The other quantities are unchecked. No measured shift was compared for Pb. No measured shift was compared for Zr.", "limits": "There is no silicon channel, gate metal or fixed charge, and the layer was put at the interface by hand. The potentials have no explicit long-range electrostatics. PET-MAD's energies favour large dipoles more than r²SCAN's do, so it probably exaggerates differences between layers. The slab's free faces can set its gap. The melt's height is fixed by an assumed volume for each oxide, which the added thickness mostly repeats.", "note": "This is one small glass. Its step scatters from glass to glass by 0.6 to 1.2 V, depending on the layer, so only the mean of many is a prediction. A state's shares are as the DFT code divides it among the atoms, and another division would give other shares.", "zero_of_the_shifts": "The blank only adds HfO₂ to HfO₂, which should shift nothing, yet its vacuum step lies 0.26 ± 0.05 V from that of the stack with no layer, for an unknown cause. So the zero of these shifts is unsure by about that much, and those from the blank were mostly more negative than the measured ones. This layer's mean shift is negative from the blank and positive from the stack with no layer, so the calculation doesn't show which way it moves a threshold.", "threshold_shift_of_all_cells_V": {"mean": -0.246, "standard_error": 0.059, "cells": 128, "mean_from_the_stack_with_no_layer": 0.019}, "r2SCAN": {"vacuum_step_hafnia_less_silica_eV": -2.035, "slab_gap_eV": 4.0, "highest_filled_state_shares": {"Si": 0.03, "O": 0.79, "Hf": 0.02, "Zr": 0.01, "Pb": 0.15}, "lowest_empty_state_shares": {"Si": 0.0, "O": 0.41, "Hf": 0.35, "Zr": 0.17, "Pb": 0.07}, "threshold_shift_V": 0.491, "largest_force_left_eV_per_angstrom": 0.066, "dopants": {"Pb": {"effective_coordination_number": 3.11, "oxygen_bond_angstrom": 2.365, "share_of_its_oxygens_on_Si": 0.33, "share_of_its_oxygens_on_Hf": 0.67}, "Zr": {"effective_coordination_number": 4.67, "oxygen_bond_angstrom": 2.037, "share_of_its_oxygens_on_Si": 0.26, "share_of_its_oxygens_on_Hf": 0.57}}, "Si_O_Si_bridges": 44, "oxygens_on_one_Si": 8, "O_O_bonds": 0}, "structure_from_the_learned_potentials": {"cell_angstrom": [10.5, 10.5, 29.0], "elements": "Si O Si Si Si O O O O Si O O Si O O O O O Si O O Si O O Si Si O Si O Si O O O O Si O O Si O Si O O O Si Si O Si Si Si O Si O O O Si O O O O O O O O Si O O O O O Si O O Hf O Hf O O O O O O Hf O O O Hf Hf O Hf O O Hf Hf Hf O O Hf O Hf O O Hf Hf Hf O Hf O O O Hf O O Hf Hf Hf O O O O O O Hf O O Hf O O O O O O O O O O Hf O O Hf Hf O O O O O Zr O O O O O O O Zr O Pb O O Zr O Pb O O Zr Zr Zr", "tags": "0000100111000100000111001101100111011011100001101100001110011011110010002212121222122121222221112111211221222211221221211221112222211111121111111111111111111111111111", "positions_angstrom": [[8.664, 9.329, 6.067], [10.185, 8.838, 6.006], [7.684, 6.596, 5.92], [7.259, 2.282, 8.346], [7.616, 8.828, 11.439], [2.057, 10.131, 5.988], [5.978, 1.662, 7.552], [4.378, 3.958, 12.565], [7.614, 5.277, 16.49], [2.777, 2.359, 8.915], [9.453, 3.037, 5.073], [3.985, 9.291, 7.463], [4.941, 5.082, 6.093], [1.695, 9.705, 10.504], [10.035, 4.465, 7.322], [1.264, 8.725, 8.052], [8.048, 9.364, 7.587], [1.68, 3.224, 8.119], [7.469, 8.053, 8.387], [6.046, 9.051, 11.842], [3.262, 7.759, 9.459], [8.166, 6.143, 12.539], [6.226, 5.941, 5.577], [8.746, 0.332, 5.457], [5.232, 4.352, 9.009], [5.127, 5.303, 11.91], [8.416, 2.32, 7.231], [7.699, 1.286, 11.245], [4.129, 3.183, 9.161], [5.539, 1.998, 6.006], [4.389, 0.881, 5.736], [9.77, 2.647, 15.278], [3.772, 0.207, 11.888], [7.874, 1.539, 9.636], [3.386, 0.126, 6.778], [2.295, 1.817, 10.365], [0.39, 4.832, 9.72], [2.026, 5.938, 5.941], [8.329, 10.275, 11.502], [5.191, 10.278, 11.215], [6.724, 3.733, 8.869], [6.88, 1.986, 5.084], [7.811, 8.13, 5.319], [4.512, 8.522, 8.764], [0.859, 4.606, 8.236], [6.054, 1.131, 11.397], [2.229, 0.485, 11.312], [1.22, 8.806, 6.43], [0.39, 5.84, 10.973], [5.089, 5.296, 10.293], [9.922, 4.499, 5.693], [8.8, 5.603, 5.298], [1.813, 5.718, 7.542], [5.887, 7.891, 8.246], [7.92, 6.47, 15.456], [1.502, 5.345, 11.987], [6.727, 5.451, 12.23], [4.932, 5.23, 7.697], [3.539, 5.602, 5.475], [1.674, 1.115, 12.69], [8.248, 2.345, 12.278], [0.9, 5.006, 5.177], [4.906, 9.797, 9.715], [1.719, 8.348, 9.568], [7.833, 8.163, 9.954], [0.737, 7.315, 10.324], [4.967, 3.49, 5.782], [1.839, 7.519, 5.688], [5.777, 7.13, 18.117], [8.409, 1.913, 5.66], [7.998, 6.759, 7.535], [3.024, 1.074, 8.021], [6.235, 5.241, 22.401], [7.346, 3.491, 22.11], [4.522, 0.012, 19.838], [10.068, 10.489, 21.913], [4.488, 9.22, 15.816], [7.677, 1.742, 23.924], [0.567, 3.386, 18.155], [4.868, 1.739, 23.876], [10.067, 3.484, 21.909], [3.57, 10.488, 23.5], [0.714, 5.224, 20.173], [2.098, 10.488, 22.108], [7.348, 10.493, 22.111], [4.546, 7.002, 19.779], [0.983, 1.738, 22.39], [5.952, 5.34, 20.194], [0.985, 8.738, 22.392], [2.426, 8.74, 23.922], [2.426, 1.741, 23.916], [8.823, 3.489, 23.498], [0.985, 5.237, 22.391], [9.754, 3.401, 19.765], [8.648, 1.692, 20.029], [2.139, 3.686, 14.277], [6.236, 8.743, 22.399], [3.075, 3.512, 18.235], [9.754, 6.982, 19.825], [8.359, 3.359, 18.224], [4.819, 10.491, 21.917], [7.229, 8.75, 18.715], [4.533, 3.539, 19.785], [8.822, 10.491, 23.499], [7.679, 5.24, 23.927], [1.953, 1.774, 18.595], [10.12, 1.74, 23.869], [4.869, 5.24, 23.875], [2.097, 6.988, 22.109], [6.232, 1.742, 22.4], [6.372, 1.467, 16.526], [4.161, 1.515, 14.699], [3.571, 6.988, 23.501], [3.568, 3.488, 23.5], [9.735, 0.008, 19.836], [10.066, 6.988, 21.909], [4.869, 8.738, 23.872], [3.423, 5.306, 19.981], [2.426, 5.238, 23.921], [8.341, 10.423, 18.2], [5.947, 1.684, 20.163], [8.825, 6.989, 23.5], [7.679, 8.745, 23.926], [0.701, 1.765, 20.246], [7.114, 1.736, 18.412], [8.434, 5.671, 14.084], [4.818, 6.989, 21.916], [10.121, 5.237, 23.866], [4.818, 3.489, 21.917], [2.098, 3.49, 22.104], [10.121, 8.734, 23.868], [3.724, 6.044, 15.335], [0.706, 8.747, 20.223], [5.956, 8.694, 20.289], [3.161, 7.042, 18.064], [1.903, 8.78, 18.521], [5.862, 3.544, 18.322], [7.347, 6.992, 22.116], [0.918, 3.35, 15.903], [7.278, 5.118, 18.474], [3.23, 0.132, 18.101], [0.608, 0.046, 18.326], [3.423, 1.757, 20.043], [1.198, 5.275, 16.488], [6.562, 7.315, 15.291], [4.606, 0.545, 16.409], [5.763, 10.277, 18.272], [8.266, 7.039, 18.42], [3.421, 8.769, 19.941], [9.379, 5.72, 11.576], [4.232, 6.49, 12.517], [8.153, 7.764, 12.518], [8.663, 8.774, 20.161], [0.616, 7.146, 15.929], [8.712, 5.162, 19.973], [0.006, 0.15, 16.05], [1.753, 1.635, 16.456], [1.323, 7.023, 14.137], [1.929, 5.262, 18.523], [9.169, 7.458, 15.803], [7.731, 3.024, 14.361], [0.594, 7.08, 18.277], [1.472, 8.855, 16.487], [2.704, 5.712, 13.569], [3.254, 2.343, 13.256], [4.801, 7.329, 16.234]]}, "structure_after_r2SCAN": {"cell_angstrom": [10.5, 10.5, 29.0], "elements": "Si O Si Si Si O O O O Si O O Si O O O O O Si O O Si O O Si Si O Si O Si O O O O Si O O Si O Si O O O Si Si O Si Si Si O Si O O O Si O O O O O O O O Si O O O O O Si O O Hf O Hf O O O O O O Hf O O O Hf Hf O Hf O O Hf Hf Hf O O Hf O Hf O O Hf Hf Hf O Hf O O O Hf O O Hf Hf Hf O O O O O O Hf O O Hf O O O O O O O O O O Hf O O Hf Hf O O O O O Zr O O O O O O O Zr O Pb O O Zr O Pb O O Zr Zr Zr", "tags": "0000100111000100000111001101100111011011100001101100001110011011110010002212121222122121222221112111211221222211221221211221112222211111121111111111111111111111111111", "positions_angstrom": [[8.664, 9.329, 6.067], [10.185, 8.838, 6.006], [7.684, 6.596, 5.92], [7.259, 2.282, 8.346], [7.647, 8.789, 11.425], [2.057, 10.131, 5.988], [5.978, 1.662, 7.552], [4.59, 3.91, 12.531], [7.888, 5.362, 16.48], [2.785, 2.366, 8.912], [9.453, 3.037, 5.073], [3.985, 9.291, 7.463], [4.941, 5.082, 6.093], [1.744, 9.73, 10.516], [10.035, 4.465, 7.322], [1.264, 8.725, 8.052], [8.048, 9.364, 7.587], [1.68, 3.224, 8.119], [7.469, 8.053, 8.387], [6.085, 9.032, 11.85], [3.272, 7.76, 9.465], [8.328, 6.116, 12.518], [6.226, 5.941, 5.577], [8.746, 0.332, 5.457], [5.249, 4.35, 8.996], [5.343, 5.245, 11.879], [8.416, 2.32, 7.231], [7.76, 1.246, 11.234], [4.135, 3.197, 9.173], [5.539, 1.998, 6.006], [4.389, 0.881, 5.736], [9.947, 2.765, 15.242], [3.834, 0.222, 11.892], [7.891, 1.536, 9.629], [3.386, 0.126, 6.778], [2.335, 1.829, 10.38], [0.472, 4.844, 9.74], [2.026, 5.938, 5.941], [8.374, 10.226, 11.46], [5.242, 10.262, 11.213], [6.739, 3.732, 8.857], [6.88, 1.986, 5.084], [7.811, 8.13, 5.319], [4.512, 8.522, 8.764], [0.859, 4.606, 8.236], [6.116, 1.104, 11.403], [2.278, 0.506, 11.334], [1.22, 8.806, 6.43], [0.568, 5.86, 10.98], [5.191, 5.305, 10.278], [9.922, 4.499, 5.693], [8.8, 5.603, 5.298], [1.813, 5.718, 7.542], [5.887, 7.891, 8.246], [8.184, 6.529, 15.418], [1.766, 5.42, 11.927], [6.952, 5.334, 12.154], [4.932, 5.23, 7.697], [3.539, 5.602, 5.475], [1.779, 1.136, 12.74], [8.343, 2.256, 12.298], [0.9, 5.006, 5.177], [4.923, 9.791, 9.721], [1.744, 8.381, 9.566], [7.841, 8.112, 9.951], [0.778, 7.349, 10.332], [4.967, 3.49, 5.782], [1.839, 7.519, 5.688], [6.099, 7.225, 18.075], [8.409, 1.913, 5.66], [7.998, 6.759, 7.535], [3.024, 1.074, 8.021], [6.539, 5.368, 22.341], [7.651, 3.618, 22.05], [4.838, 0.143, 19.774], [10.372, 10.616, 21.853], [4.827, 9.286, 15.789], [7.982, 1.869, 23.864], [0.871, 3.516, 18.101], [5.173, 1.865, 23.816], [10.371, 3.611, 21.848], [3.875, 10.615, 23.439], [1.033, 5.349, 20.113], [2.403, 10.614, 22.047], [7.652, 10.62, 22.051], [4.854, 7.128, 19.717], [1.287, 1.865, 22.33], [6.255, 5.464, 20.149], [1.289, 8.865, 22.332], [2.731, 8.866, 23.862], [2.73, 1.868, 23.855], [9.127, 3.615, 23.437], [1.289, 5.364, 22.33], [10.068, 3.53, 19.714], [8.961, 1.806, 19.972], [2.349, 3.724, 14.235], [6.54, 8.869, 22.339], [3.387, 3.631, 18.178], [10.077, 7.109, 19.762], [8.676, 3.488, 18.194], [5.123, 10.618, 21.856], [7.555, 8.868, 18.661], [4.829, 3.655, 19.725], [9.126, 10.618, 23.439], [7.984, 5.366, 23.866], [2.252, 1.898, 18.517], [10.425, 1.866, 23.809], [5.173, 5.367, 23.815], [2.401, 7.115, 22.048], [6.537, 1.868, 22.34], [6.738, 1.572, 16.455], [4.393, 1.564, 14.68], [3.876, 7.114, 23.44], [3.873, 3.615, 23.439], [10.056, 0.125, 19.771], [10.37, 7.114, 21.849], [5.173, 8.865, 23.812], [3.731, 5.434, 19.908], [2.73, 5.365, 23.861], [8.677, 10.534, 18.138], [6.258, 1.8, 20.113], [9.129, 7.116, 23.44], [7.983, 8.872, 23.866], [1.012, 1.892, 20.182], [7.448, 1.863, 18.369], [8.601, 5.676, 14.064], [5.122, 7.116, 21.856], [10.425, 5.363, 23.805], [5.122, 3.616, 21.857], [2.402, 3.617, 22.044], [10.425, 8.861, 23.808], [4.015, 6.07, 15.302], [1.018, 8.866, 20.16], [6.268, 8.814, 20.228], [3.482, 7.158, 17.982], [2.21, 8.91, 18.44], [6.177, 3.649, 18.284], [7.651, 7.119, 22.056], [1.102, 3.461, 15.852], [7.586, 5.244, 18.454], [3.563, 0.282, 18.002], [0.938, 0.155, 18.273], [3.722, 1.871, 19.977], [1.474, 5.377, 16.427], [6.837, 7.389, 15.268], [4.976, 0.611, 16.353], [6.095, 10.407, 18.223], [8.6, 7.164, 18.362], [3.73, 8.903, 19.85], [9.602, 5.712, 11.656], [4.522, 6.458, 12.536], [8.215, 7.729, 12.49], [8.971, 8.899, 20.108], [0.915, 7.248, 15.871], [9.029, 5.296, 19.936], [0.273, 0.251, 15.925], [1.946, 1.76, 16.389], [1.626, 7.084, 14.095], [2.24, 5.378, 18.452], [9.463, 7.493, 15.71], [7.869, 3.044, 14.354], [0.921, 7.204, 18.214], [1.765, 8.971, 16.41], [2.959, 5.723, 13.544], [3.432, 2.337, 13.233], [5.073, 7.38, 16.196]]}, "run_times": ["melt and quench of 2 cells with the learned potential PET-MAD, 64 runs (166 atoms): 2,293 to 5,320 s each on 4 vCPUs (AMD EPYC, Intel Xeon).", "r²SCAN relaxation, 128 runs (166 atoms): 128 to 1,080 s each on 16 vCPUs (AMD EPYC, Intel Xeon).", "HSE06 single point, 4 runs (166 atoms): 468 to 737 s each on 16 vCPUs (AMD EPYC, Intel Xeon)."]}